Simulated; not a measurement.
{"formula": "In3AlSb4", "space_group": "I-42m", "property": "point defect", "of": {"defect": "Al vacancy"}, "method": {"name": "HSE06 supercell at one k-point, with the atoms held where r²SCAN+rVV10 left them after a search in PBEsol, and corrected for its size", "program": "VASP 6.6.1, with our DFT code for the band gap and the permittivities, and pydefect 0.10.1 for the correction", "known_error": "This sort of defect wasn't checked systematically, but donors' levels deeper than 0.1 eV were 0.3 eV from measured ones on average, and anion vacancies' 0.5 eV."}, "notes": ["Charges from +1 to −3 were calculated, in a supercell of 48 atoms whose images lie 12.0 Å apart. There, at one mean-value k-point, away from Γ, VASP relaxed 23 defect structures with PBEsol, and then, with r²SCAN+rVV10, the best at each charge that the defect held. A relaxation stops, often at its first step in the second functional, once it is predicted to gain under 4 meV more in the first or 8 meV in the second, and that gain is counted. One that runs out of steps may have up to 50 meV left. The size correction (after Kumagai and Oba) uses a static permittivity of 15.1 to 15.2 by axis.", "The remaining notes are on the crystal's structure and ground state.", "Without spin–orbit coupling, a narrow gap in r²SCAN+rVV10 of a compound of Sb, Te, Hg or Tl can be too wide as well as too narrow.", "With spin–orbit coupling a gap in r²SCAN+rVV10 is usually too narrow, so it needn't be nearer the real one than the gap without."], "caution": "Some of these results are doubtful; see the notes after them.", "structure": {"cell": {"a": 6.425, "c": 12.845}, "sites": [["In", "2a", 0, 0, 0], ["In", "4d", 0, 0.5, 0.25], ["Al", "2b", 0, 0, 0.5], ["Sb", "8i", 0.2395, 0.2395, 0.3792]], "relaxed_in": "r²SCAN+rVV10", "starting_structure": "a guess, made by putting other elements into another crystal's structure, and relaxing or resizing it with learned potentials"}, "values": {"host_band_gap_eV": 0.83}, "ground_state": {"method": "r²SCAN+rVV10", "program": "our DFT code", "energy_above_hull_meV_per_atom": 1, "magnetic_order": "none"}, "notes_on_the_results": {"notes": ["VASP then ran HSE06 on five of the defect's structures and on the perfect cell, with the atoms held. Those are the states that were stable in r²SCAN or might become so, and the hybrid hasn't tested any other charge. The valence-band top is the perfect cell's highest level, moved by r²SCAN's step from its k-point to the true top, and the gap of 0.8 eV is HSE06's by our DFT code. These values leave out spin–orbit coupling, which narrows the ground state's gap by 0.22 eV.", "A carrier is widely spread in the hybrid. In so small a cell its exchange with itself and the size correction then make its level too deep, so that isn't settled. In our tests such acceptors came out 0.15 to 0.35 eV deeper than measured.", "A charge of +1 isn't counted, since its last carriers may belong to the host, and stay near the defect only in so small a cell. But it may be a real state of the defect.", "As the Fermi level rises through the gap, the defect's charge seems to go from +1 to −1, then −2, then −3. (+1/−1) isn't settled, and came out 0.42 eV above the valence-band top and 0.41 eV below the conduction-band bottom. It takes more than one electron at once (negative U), and there the charge 0 lies 0.14 eV higher. (−1/−2) isn't settled, and came out 0.46 eV above the valence-band top and 0.37 eV below the conduction-band bottom. (−2/−3) isn't settled, and came out 0.73 eV above the valence-band top and 0.10 eV below the conduction-band bottom.", "Counting from the valence-band top, the study from r²SCAN+rVV10's energies, in the same gap, has (+1/−2) at 0.35 eV; (−2/−3) at 0.58 eV. Not all of that study's levels are settled.", "At a charge of −3, its 4 nearest Sb (at first 2.67 Å away) move about 0.3 Å inwards. At a charge of −2, with one unpaired electron and 36% of the atoms' spin on two Sb, its 4 nearest Sb (at first 2.67 Å away) move about 0.3 Å inwards. At a charge of −1, its 4 nearest Sb (at first 2.67 Å away) move about 0.35 Å inwards. At a charge of +1, one Sb atom nearby moves 2.4 Å, into the empty site, and then has 3 Sb at 2.87 Å.", "At a charge of −1 and −2 a carrier has a wide orbital, which in so small a cell gains up to 0.08 eV too much by exchange with itself, so it may be bound that much less.", "At a charge of −1 or above, the vacancy's holes can bond the anions around it in many ways. So further starting structures brought those anions together, or moved one towards the empty site. The most promising new structures, if any, were also relaxed in r²SCAN+rVV10, and count where it finds them clearly lower. A still lower one isn't ruled out. That near the conduction-band bottom, and at so high a charge, (−2/−3) may not lie in the gap at all, given the error of the correction for the cell's size.", "At a charge of +1 it has in effect become Sb on Al's site beside a vacancy of Sb. No barrier to that change was calculated, so a plain vacancy may persist, with other levels. Only the nearest neighbours are listed, so longer bonds may be left out."]}, "run_times": {"this_property": ["Our DFT code, r²SCAN single point, 2 runs (8 atoms): 7 s (32 k-points) and 11 s (147 k-points) on 4 vCPUs (AMD EPYC).", "Our DFT code, r²SCAN single point with band energies, 3 runs (8 atoms): from 11 s (5×5×5 k-mesh, bands at 3 k-points) to 20 s (5×5×5 k-mesh, bands at 61 k-points) on 4 vCPUs, summing to 48 s.", "Our DFT code, HSE06 single point with band energies (8 atoms, 75 k-points, bands at 1 k-point): 52 s on 16 vCPUs (AMD EPYC).", "Our DFT code, r²SCAN DFPT Γ-point phonons, permittivity and Born charges with their ground state (8 atoms, 147 k-points, further k-points of its own for the field's response): 71 s on 16 vCPUs (AMD EPYC).", "pydefect, finite-size charge corrections, 29 runs: 2 to 3 s each on 4 vCPUs, summing to 64 s.", "Its runs, timed or not, include those on the perfect crystal, and the semilocal search for the defect's structures."]}}